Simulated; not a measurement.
{"formula": "SrCaZnAs2", "space_group": "Cmc2_1", "property": "surface energy and band edges", "of": {"face": "(0 1 0)", "termination": "Sr, with As at 0.64 Å beneath it as cut"}, "method": {"name": "r²SCAN+rVV10 on a slab, with HSE06 for the band edges that are marked so", "program": "dft", "known_error": "In our tests on ten faces, ionisation energies were on average 0.4 eV off in HSE06 and 0.8 in r²SCAN, and up to 1.1 and 1.7 too low (MgO), and seven faces' affinities 0.3 and 0.4 eV off on average, and up to 0.9 and 1.2; the surface energy is untested."}, "notes": ["The band edges are the crystal's own, and leave out the face's states in the gap.", "The cut breaks 13.4 Sr–As (3.10 Å) bonds per nm², for the two new faces together.", "The slab is bare and stoichiometric. A learned potential (PET-OMat) chose its cut and starting positions, from which r²SCAN+rVV10 relaxed it, with its middle held. A reconstruction may have been missed."], "caution": "The crystal's structure or ground state is in some doubt; see the notes after the results.", "structure": {"cell": {"a": 4.261, "b": 16.57, "c": 6.993}, "sites": [["Sr", "4a", 0, 0.2024, 0], ["Ca", "4a", 0, 0.025, 0.3083], ["Zn", "4a", 0, 0.408, 0.1511], ["As", "4a", 0, 0.1641, 0.5573], ["As", "4a", 0, 0.44, 0.5195]], "relaxed_in": "r²SCAN+rVV10", "starting_structure": "a guess, made by putting other elements into another crystal's structure, and relaxing or resizing it with learned potentials", "slab": {"atoms": 30, "thickness_A": 24.9, "surface_cell": {"a": 4.26, "b": 6.99, "gamma": 90.0}}}, "values": {"surface_energy_J_per_m2": 0.98, "ionisation_energy_eV": 2.81, "electron_affinity_eV": 1.77, "ionisation_energy_hse06_eV": 2.9, "electron_affinity_hse06_eV": 1.58, "gap_at_face_eV": 0.86, "empty_surface_states_below_conduction_bottom_eV": 0.18, "tensile_surface_stress_averaged_over_directions_N_per_m": 0.4, "outer_atoms_move_out_from_slab_middle_A": {"Sr": -0.23}}, "ground_state": {"method": "r²SCAN+rVV10", "program": "dft", "energy_above_hull_meV_per_atom": 0, "magnetic_order": "none"}, "notes_on_the_results": {"notes": ["The remaining notes are on the crystal's structure and ground state.", "At its size, the gap in r²SCAN+rVV10 is typically 20 to 40% too narrow, by our tests, and can be under half the real one."]}, "run_times": {"this_property": ["The learned potential PET-OMat, first guess at the structure, which DFT may not use (10 atoms): 10 s on 4 vCPUs (Intel Xeon).", "The learned potential PET-OMat, screening and relaxations of candidate slabs, 4 runs (at most 128 atoms): from 42 s (1 face) to 3.8 min (13 faces) on 16 vCPUs, summing to 6.6 min.", "r²SCAN+rVV10 single point, 16 runs: from 9 s (20 atoms, 36 k-points) to 6.5 min (60 atoms, 49 k-points, cell with vacuum) on 16 vCPUs, summing to 26 min.", "r²SCAN+rVV10 single point, 4 runs: from 10 s (10 atoms, 50 k-points) to 81 s (20 atoms, 12 k-points, cell with vacuum) on 4 vCPUs, summing to 2.9 min.", "r²SCAN+rVV10 relaxation in a fixed cell, 4 runs (cell with vacuum): from 19 s (20 atoms, 12 k-points, 4 steps) to 3.0 min (80 atoms, 8 k-points, 5 steps) on 16 vCPUs (Intel Xeon), summing to 5.1 min.", "r²SCAN+rVV10 single point with band energies, 2 runs (cell with vacuum): 66 s (30 atoms, 35 k-points, bands at 26 k-points) and 2.8 min (80 atoms, 10 k-points, bands at 14 k-points) on 16 vCPUs.", "r²SCAN+rVV10 single point with band energies, 2 runs (10 atoms, bands at 1 k-point): 17 s (36 k-points) and 26 s (80 k-points) on 4 vCPUs (Intel Xeon).", "HSE06 single point with band energies (10 atoms, 80 k-points, bands at 2 k-points): 47 s on 16 vCPUs (AMD EPYC).", "HSE06 single point, 2 runs (cell with vacuum): 30 s (20 atoms, 12 k-points) and 3.7 min (50 atoms, 3 k-points) on 16 vCPUs.", "Together these used 13 vCPU-hours.", "These runs were for 5 cuts of its faces together."]}}